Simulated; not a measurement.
{"formula": "LuMnO3", "space_group": "P6_3cm", "property": "the elastic constants, and the bulk, shear and Young's moduli", "method": {"name": "small strains, starting from the crystal as relaxed in LDA", "program": "our DFT code", "run_in": "LDA", "as_run": ["Our DFT code strained the relaxed crystal, in LDA."], "in_general": "The cell is strained slightly along each independent direction, its atoms are relaxed, and the elastic constants are read from the stresses, in the ground state's own method and magnetic order. The moduli are Hill's means for a dense polycrystal at 0 K. They say how a perfect crystal gives at first, and nothing of when it yields or breaks. Our DFT code, VASP or ABINIT gives the forces and stresses, and our own scripts fit the constants to them. Outside our DFT code they also relax the atoms, and they correct VASP's stress for its cutoff."}, "notes": ["Our DFT code strained the relaxed crystal, in LDA."], "values": {"bulk_modulus_in_GPa": 189, "shear_modulus_in_GPa": 81, "Young's_modulus_in_GPa": 213}, "structure": {"cell": {"a": 5.865, "c": 11.286}, "sites": [["Lu", "2a", 0, 0, 0], ["Lu", "4b", "1/3", "2/3", 0.0515], ["Mn", "6c", 0.3338, 0, 0.2796], ["O", "2a", 0, 0, 0.3032], ["O", "4b", "1/3", "2/3", 0.2591], ["O", "6c", 0.3007, 0, 0.1162], ["O", "6c", 0.3646, 0, 0.4426]], "relaxed_in": "LDA", "starting_structure": "a measured one from the Crystallography Open Database"}, "notes_on_the_results": {"notes": ["Elastic constants in GPa (atoms relaxed under strains of about 1%, x along a and y in the plane of a and b, averaged over magnetic domains): C₁₁ = 252, C₁₂ = 131, C₁₃ = 145, C₃₃ = 393, C₄₄ = 99.7.", "A polycrystal, by Hill's mean: bulk modulus 189 GPa, shear modulus 81.1 GPa, Young's modulus 213 GPa, Poisson's ratio 0.31."]}, "run_times": {"this_calculation": ["Our DFT code, LDA relaxation in a fixed cell for the elastic constants, 9 runs (30 atoms, 180 k-points, spin-polarised): from 1.8 min (1 step) to 9.1 min (5 steps) on 16 vCPUs, summing to 51 min."]}}